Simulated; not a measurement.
{"formula": "Cr2PaIO8", "space_group": "Cmmm", "property": "effective masses", "method": {"name": "r²SCAN without spin–orbit coupling or phonons, as the bare bands' conductivity masses, averaged over each edge's carriers at 300 K", "program": "The DFT code and BoltzTraP2 26.3.1", "known_error": "We have no test on magnets or on f bands, whose masses depend strongly on the functional."}, "notes": ["A carrier's mass is the harmonic mean over directions.", "The distance to the next band is the least at one k-point, among the states within 0.1 eV of the edge.", "The moments are held in their order, which a real crystal may have lost at 300 K. Another order, even of nearly the same energy, can halve or double a heavy mass.", "In reality an actinide's 5f bands are much changed by spin–orbit coupling and by correlation, which are left out, so the figures for any edge that is made of them are only a rough guide.", "The remaining notes are on the crystal's structure and ground state.", "Few compounds of Pa have been made, so a missing competing phase is likelier than usual.", "r²SCAN can choose the wrong magnetic order, or give one to a crystal that really has none."], "caution": "The crystal's structure or ground state is in some doubt; see the notes after the results.", "values": {"electron_mass_mₑ": 0.9, "electron_masses_by_direction_mₑ": {"along b": 0.36, "along c": 2.1, "along a": 12}, "electron_density_of_states_mass_mₑ": 2.2, "effective_density_of_conduction_states_at_300_K_per_cm3": 8.2e+19, "distance_to_the_next_conduction_band_of_its_spin_eV": 0.16, "hole_mass_mₑ": 1.1, "hole_masses_by_direction_mₑ": {"along a": 0.66, "along b": 0.81, "along c": 9.9}, "hole_density_of_states_mass_mₑ": 1.5, "effective_density_of_valence_states_at_300_K_per_cm3": 4.4e+19, "distance_to_the_next_valence_band_of_its_spin_eV": 0.38}, "structure": {"cell": {"a": 6.643, "b": 6.665, "c": 6.607}, "sites": [["Cr", "4k", 0, 0, 0.2577], ["Pa", "2b", 0.5, 0, 0], ["I", "2c", 0.5, 0, 0.5], ["O", "4g", 0.1825, 0, 0], ["O", "4h", 0.1851, 0, 0.5], ["O", "8n", 0, 0.2955, 0.2597]], "relaxed_in": "r²SCAN", "starting_structure": "a calculated one from the Alexandria database"}, "ground_state": {"method": "r²SCAN", "program": "dft", "energy_above_hull_meV_per_atom": 204, "magnetic_order": "antiferromagnetic"}, "notes_on_the_results": {"notes": ["The magnetic cell is twice as large as the crystal's primitive cell. That folds the bands, so the next band can be the same one, brought from another wavevector.", "The remaining notes are on the crystal's structure and ground state.", "Without a U, the gap in r²SCAN of a compound with moments on an open d shell can be several times too narrow."]}, "run_times": {"this_property": ["r²SCAN single point with band energies, 7 runs (24 atoms, 128 k-points, spin-polarised): from 23 s (bands at 248 k-points) to 86 s (bands at 250 k-points) on 16 vCPUs, summing to 5.8 min.", "BoltzTraP2, band interpolation and Boltzmann transport (24 atoms, 10 bands, 768 irreducible k-points): 31 s on 4 vCPUs (AMD EPYC).", "Together these used 95 vCPU-minutes."]}}